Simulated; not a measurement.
{"film": "amorphous InGaZnO₄ (cooled at 3 K/ps)", "defect": "an oxygen vacancy", "method": "Plane-wave PAW DFT in VASP 6.6.1, with the potentials In_d, Ga_d_GW, Zn, O and H, at 450 eV, in a periodic amorphous cell of about 72 metal atoms, made self-consistent at the one k-point (¼, ¼, ¼). Each run begins with a rough one in PBEsol, which in a charged cell gives a BRMIX warning, as it starts from neutral atoms. Every run is a single point at a structure that r²SCAN relaxed in our DFT code, in a cell that a learned potential had quenched. A defect's structure is a minimum from a search about one site. It needn't be the lowest there, nor its charge the stable one. The cell has one defect for about 100 O, and a uniform background cancels any charge. Its O are matched to the perfect film's by the least movement, which also names any vacant site, and a distance from the defect is from the nearest of that site and its H. The O K edge is the absorption of X-rays by one O's 1s electron, in the dipole approximation, as the mean of three polarisations. The cell is made self-consistent, without spin, with a whole 1s electron or half of one taken from that O and from the cell, in the meta-GGA r²SCAN or LAK. With that density held, the empty levels are found at four special k-points. A line's energy is its level, plus the cost in total energy of the whole hole in the same functional, plus one constant for each method, which puts crystalline ZnO's highest peak at 537.6 eV, the median of seven published spectra, which span 1.1 eV. Lines are Gaussians, 1 eV wide at half height, and there are no vibrations or excitations of a second electron. Everything is for 528 to 548 eV. The edge is where the cross-section first reaches 0.25 Mb, the mean energy is weighted by it, and a peak is a maximum that stands out by 3% of the highest. An initial-state shift is the depth of r²SCAN's 1s level with no hole, less the mean in the perfect cell. For that, the levels of the half of the atoms that lie furthest from the defect are aligned with the perfect cell's. The O is the hydroxyl's, or at a vacancy the one within 4 Å whose level the vacancy changes most, up or down. It's compared with the O at the same site of the perfect film. A film's spectrum would be the mean over all its O. In, Ga and Zn count as bonded to O within 2.65, 2.35 and 2.5 Å, and to H within 2.45, 2.2 and 2.25, and H to O within 1.3.", "film's_making": "The film is modelled by 8 cubic, periodic and stoichiometric cells of 168 atoms, with no surface and no hydrogen of their own. A learned potential cooled each from a melt, at 3 K/ps from 1,900 to 700 K, at no pressure. r²SCAN relaxed the cells to zero pressure, though a cube keeps a shear stress of about 1 GPa, and aged them: it put a vacancy (neutral, and +2) or a proton at each O, or a hydride beside each metal atom, relaxed, undid that and relaxed again, and kept any form that was over 0.04 eV lower with no O–O or metal–metal bond. A wider search can still find lower ones. A sputtered or ALD film isn't made so, and its structure may differ.", "known_errors": "At three sites in r²SCAN with a whole hole, a 3×3×3 mesh in place of the four k-points changed the cross-section by 1% on average, and moved the edge and peaks by at most 0.1 eV, though a faint peak can come or go. No larger cell was tried, and no second code has repeated a spectrum.", "lab_check": "Six measured peaks of crystalline β-Ga₂O₃, In₂O₃ and Mg(OH)₂ were compared with our nearest ones. On the scale that we had fixed beforehand, from the highest peaks of ZnO and MgO, r²SCAN's with a whole hole were 1.0 eV off on average, or 30% of the peaks' spacing, which misses our bar of 15%. That matched different peaks of MgO, so after seeing the spectra we set the scale here on ZnO alone. On it the miss is 0.5 eV (15%) with a whole hole in either functional, which is no fresh test. Half a hole does as well on the oxides, but gives no separate first peak in the hydroxide. The heights weren't checked, and we found no measured spectrum of a film like these or of a defect.", "series": "O K edges: oxygen vacancies in amorphous InGaZnO₄ (cooled at 3 K/ps)", "cell": {"name": "cell 4, site 98", "atoms_with_no_defect": "In24 Ga24 Zn24 O96", "side_Å": 12.76, "film's_density_g/cm³": 5.88}, "charge": "0", "metals_about_the_vacant_site_in_the_perfect_film": "InGaZn", "atoms_within_4_Å_of_the_defect_or_described_below,_by_their_numbers_in_this_cell,_xyz_in_Å": "the vacant site: 0.00 0.00 0.00; Ga 31: -0.06 0.13 -1.46; Zn 53: -1.42 -0.19 1.05; In 5: 1.68 -0.43 0.40; O 130: -1.65 -0.84 -1.03; O 131: -0.63 1.14 2.41; O 95: -0.59 1.82 -2.07; O 94: 2.03 1.44 -1.54; O 139: 1.33 -2.48 1.29; O 161: 1.27 2.71 1.35; O 82: 0.24 -0.21 -3.28; O 121: -1.66 -1.66 2.34; O 80: 2.29 -1.95 -1.48; O 83: -3.25 0.36 0.79; O 81: 2.15 -0.24 2.61; In 7: 0.91 3.11 -1.09; Zn 55: -1.37 -2.71 -1.63; Ga 36: -0.67 3.02 1.64; Ga 43: -3.35 -0.06 -1.02; O 155: -0.92 -3.45 0.22; O 162: -0.90 3.54 -0.09; Ga 25: -0.31 -3.05 2.01; O 105: 3.65 0.22 0.42; In 21: 1.43 1.57 3.25; Zn 64: 1.73 -3.53 -0.37; Zn 54: -2.13 2.95 -1.64", "O": "atom 130", "is": "the most changed O within 4 Å", "neighbours_(and_how_many_O_each_metal_has)": "Ga at 1.88 Å (4 O), Ga at 1.92 Å (3 O), Zn at 1.98 Å (4 O), Zn at 2.19 Å (4 O)", "from_the_defect_Å": 2.12, "in_the_perfect_film": "Ga at 1.81 Å (4 O), Ga at 1.84 Å (4 O), Zn at 1.92 Å (4 O)", "moved_from_there_Å": 0.64, "initial-state_shift_in_r²SCAN_eV": 0.43, "of_which_the_change_from_the_perfect_film_eV": 0.61, "absorption_in_the_perfect_film": {"cross-section_in_Mb_at_every_0.5_eV_from_528_eV": {"r²SCAN, whole hole": "0.00 0.00 0.00 0.00 0.00 0.00 0.01 0.03 0.08 0.16 0.29 0.47 0.68 0.92 1.00 1.00 1.11 1.10 0.95 0.81 0.74 0.77 0.82 0.78 0.69 0.61 0.54 0.48 0.40 0.39 0.43 0.41 0.39 0.38 0.36 0.35 0.33 0.31 0.31 0.31 0.31", "r²SCAN, half a hole": "0.00 0.00 0.00 0.00 0.00 0.01 0.03 0.05 0.09 0.16 0.25 0.37 0.55 0.71 0.72 0.81 1.05 1.25 1.18 0.97 0.88 0.95 1.02 1.04 1.01 0.88 0.76 0.59 0.50 0.55 0.54 0.51 0.49 0.48 0.46 0.41 0.39 0.38 0.36 0.35 0.35", "LAK, whole hole": "0.00 0.00 0.00 0.00 0.00 0.00 0.01 0.03 0.08 0.17 0.30 0.48 0.68 0.89 0.97 1.03 1.11 1.03 0.89 0.76 0.70 0.73 0.79 0.75 0.68 0.60 0.53 0.46 0.39 0.38 0.42 0.41 0.39 0.37 0.36 0.34 0.31 0.30 0.29 0.30 0.30"}, "peaks_in_eV_(and_Mb)": {"r²SCAN, whole hole": "536.2 (1.13), 539.0 (0.82), 543.0 (0.43)", "r²SCAN, half a hole": "536.6 (1.26), 539.5 (1.04), 542.7 (0.56)", "LAK, whole hole": "536.0 (1.11), 539.0 (0.79), 543.1 (0.42)"}, "edge_eV": {"r²SCAN, whole hole": 532.87, "r²SCAN, half a hole": 533.01, "LAK, whole hole": 532.82}, "mean_energy_eV": {"r²SCAN, whole hole": 538.93, "r²SCAN, half a hole": 539.4, "LAK, whole hole": 538.88}}, "absorption_with_the_defect": {"cross-section_in_Mb_at_every_0.5_eV_from_528_eV": {"r²SCAN, whole hole": "0.00 0.00 0.00 0.00 0.00 0.00 0.01 0.05 0.16 0.33 0.45 0.54 0.68 0.83 0.96 0.95 0.94 1.02 1.05 1.10 1.04 0.81 0.67 0.64 0.67 0.66 0.57 0.48 0.42 0.39 0.37 0.36 0.34 0.33 0.32 0.31 0.27 0.23 0.22 0.22 0.22", "r²SCAN, half a hole": "0.00 0.00 0.00 0.00 0.00 0.02 0.05 0.11 0.23 0.36 0.46 0.52 0.57 0.71 0.83 0.85 0.97 1.11 1.18 1.25 1.19 1.01 0.91 0.94 0.99 0.90 0.76 0.64 0.55 0.53 0.50 0.45 0.42 0.42 0.42 0.36 0.30 0.28 0.26 0.24 0.23", "LAK, whole hole": "0.00 0.00 0.00 0.00 0.00 0.00 0.02 0.07 0.19 0.35 0.44 0.54 0.70 0.84 0.94 0.94 0.94 0.99 1.01 1.04 0.94 0.73 0.63 0.62 0.65 0.64 0.55 0.45 0.40 0.37 0.36 0.35 0.33 0.33 0.33 0.30 0.25 0.22 0.22 0.21 0.21"}, "peaks_in_eV_(and_Mb)": {"r²SCAN, whole hole": "535.2 (0.97), 537.6 (1.10), 540.2 (0.68)", "r²SCAN, half a hole": "537.6 (1.25), 539.9 (0.99)", "LAK, whole hole": "537.5 (1.04), 540.2 (0.66)"}, "edge_eV": {"r²SCAN, whole hole": 532.28, "r²SCAN, half a hole": 532.07, "LAK, whole hole": 532.19}, "mean_energy_eV": {"r²SCAN, whole hole": 538.55, "r²SCAN, half a hole": 538.87, "LAK, whole hole": 538.48}}, "change_from_the_perfect_film_eV": {"edge": {"r²SCAN, whole hole": -0.58, "r²SCAN, half a hole": -0.93, "LAK, whole hole": -0.63}, "mean energy": {"r²SCAN, whole hole": -0.38, "r²SCAN, half a hole": -0.53, "LAK, whole hole": -0.4}}, "run_times": ["r²SCAN ground state, with core levels and field gradients, in VASP, 2 runs (167 to 168 atoms): 810 to 926 s each on 16 vCPUs (AMD EPYC).", "r²SCAN single point with a core hole, and its absorption at that density, in VASP, 2 runs (167 to 168 atoms): 1,944 to 2,731 s each on 16 vCPUs (AMD EPYC).", "r²SCAN single point with half a core hole, and its absorption at that density, in VASP, 2 runs (167 to 168 atoms): 1,937 to 3,783 s each on 16 vCPUs (AMD EPYC, Intel Xeon).", "LAK single point with a core hole, and its absorption at that density, in VASP, 2 runs (167 to 168 atoms): 2,354 to 3,722 s each on 16 vCPUs (Intel Xeon).", "LAK ground state, with core levels and field gradients, in VASP, 2 runs (167 to 168 atoms): 597 to 609 s each on 16 vCPUs (AMD EPYC, Intel Xeon)."]}